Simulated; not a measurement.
{"formula": "Cd4TeSeS2", "space_group": "I-42m", "property": "electronic permittivity and Born charges", "method": {"name": "HSE06 perturbation theory, with the ions held, on the structure from r²SCAN+rVV10", "program": "dft", "known_error": "In our tests of HSE06 on 19 crystals without moments, the electronic permittivity was typically 2% from the measured one, and at worst 35% too low."}, "notes": ["Those differ slightly, which adds to the error of any difference between the runs, and can by itself fail a check.", "The indices and the reflectance, at normal incidence, hold well below the gap and above the vibrations, and the polarisability is by Clausius and Mossotti's relation. A single permittivity is a mean over directions, and the single index and the reflectance follow from the mean electronic permittivity. The principal indices are listed lowest first, and the birefringence is their spread.", "Tensors have x along a and y in the plane of a and b, and a Born tensor is that of the atom at its site's listed position, with a row for each direction of the field.", "The structure's stability wasn't tested in HSE06.", "The values leave out spin–orbit coupling.", "The remaining notes are on the crystal's structure and ground state.", "Without spin–orbit coupling, a narrow gap in r²SCAN+rVV10 of a compound of Sb, Te, Hg or Tl can be too wide as well as too narrow.", "With spin–orbit coupling a gap in r²SCAN+rVV10 is usually too narrow, so it needn't be nearer the real one than the gap without."], "caution": "Some of these results are doubtful; see the notes after them.", "values": {"electronic_permittivity": 5.94, "refractive_index": 2.44, "principal_refractive_indices": [2.433, 2.439, 2.439], "birefringence": 0.006, "reflectance_below_the_gap": 0.175, "electronic_polarisability_Å3_per_formula_unit": 33.3, "electronic_permittivity_tensor": [[5.95, 0, 0], [0, 5.95, 0], [0, 0, 5.92]], "born_charges_e": [{"site": "Cd", "mean": 2.22, "tensor": [[2.22, -0.02, -0.01], [-0.02, 2.22, -0.01], [0.01, 0.01, 2.22]]}, {"site": "Te", "mean": -1.83, "tensor": [[-1.78, 0, 0], [0, -1.78, 0], [0, 0, -1.93]]}, {"site": "Se", "mean": -2.18, "tensor": [[-2.11, 0, 0], [0, -2.11, 0], [0, 0, -2.3]]}, {"site": "S", "mean": -2.43, "tensor": [[-2.49, 0.09, 0], [-0.09, -2.49, 0], [0, 0, -2.32]]}]}, "structure": {"cell": {"a": 6.09, "c": 12.104}, "sites": [["Cd", "8i", 0.2392, 0.2392, 0.3644], ["Te", "2a", 0, 0, 0], ["Se", "2b", 0, 0, 0.5], ["S", "4d", 0, 0.5, 0.25]], "relaxed_in": "r²SCAN+rVV10", "starting_structure": "a calculated one from the Alexandria database"}, "ground_state": {"method": "r²SCAN+rVV10", "program": "dft", "energy_above_hull_meV_per_atom": 24, "magnetic_order": "none"}, "notes_on_the_results": {"notes": ["The field's k-mesh was a little too coarse. So HSE06's response is corrected by two thirds of the change that r²SCAN shows from that mesh to a converged one, since HSE06's electronic permittivity changed by about that share in our tests. Uncorrected, the mean electronic permittivity is 5.88.", "Where the gap without exact exchange is narrow or closed, as it is here, HSE06's electronic permittivity can be far off."]}, "run_times": {"this_property": ["HSE06 single point (8 atoms, 32 k-points): 22 s on 16 vCPUs (AMD EPYC).", "HSE06 DFPT permittivity and Born charges with their ground state (8 atoms, 32 k-points): 14 min on 16 vCPUs (AMD EPYC).", "HSE06 DFPT permittivity and Born charges with their ground state (8 atoms, 147 k-points): 53 min on 32 vCPUs (Intel Xeon).", "r²SCAN DFPT permittivity and Born charges with their ground state (8 atoms, 32 k-points): 2.4 min on 4 vCPUs (AMD EPYC).", "r²SCAN DFPT permittivity and Born charges with their ground state (8 atoms, 147 k-points): 3.1 min on 16 vCPUs (AMD EPYC).", "r²SCAN DFPT permittivity and Born charges with their ground state (8 atoms, 5×5×5 k-mesh, 8×8×8 k-mesh for the density and further k-points of its own for the field's response): 65 s on 16 vCPUs (AMD EPYC).", "Together these used 33 vCPU-hours."]}}